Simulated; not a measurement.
{"formula": "Cr3GeC", "space_group": "Cmcm", "property": "orbital make-up of the electronic states", "method": {"name": "r²SCAN, with Löwdin's projections of the states", "program": "our DFT code", "known_error": "In our tests on 61 crystals, our DFT code and VASP agreed within 0.05 eV on a centre and 1 point on a share nine times in ten, but another choice of orbitals often changes a share by 10 to 60% of itself, and typically moves a centre by 0.1 eV, or by 0.3 for an early metal's d and 0.7 for a metal's p."}, "notes": ["Our DFT code projects the states on free atoms' orbitals, made orthogonal by Löwdin's method, and our own script averages over energy, so counts and shares are approximate.", "A shell's centre is the mean energy of the middle 80% of its filled states, over all its element's atoms, and its marks are the means around their 10% and 90% points. Its count includes its share of the bonds, so a formally empty shell has one too.", "Energies are from the Fermi level, and states are counted down to −17 eV. A shell may have gaps between its marks, so its centre is a mean and needn't be a level. Weight in a distant band can pull a mark far out, and the centre too.", "Densities of states are of both spins, and are converged to about 5%, except beside narrow peaks and in dips. Those at the Fermi level are averaged over about 0.1 eV, so beside a steep edge they take in its tail.", "The rest of the states lies in shells that aren't named, such as most elements' outer s, or in no orbital, as between the atoms. Most metals' empty p shells aren't projected on, so their neighbours' counts and shares take in part of that weight.", "The remaining notes are on the crystal's structure and ground state.", "r²SCAN can give a metal moments that are too large, or that the real one lacks, and can choose the wrong order."], "structure": {"cell": {"a": 2.879, "b": 10.411, "c": 7.876}, "sites": [["Cr", "4c", 0, 0.0318, 0.25], ["Cr", "8f", 0, 0.3734, 0.0465], ["Ge", "4c", 0, 0.739, 0.25], ["C", "4a", 0, 0, 0]], "relaxed_in": "r²SCAN", "starting_structure": "a calculated one from the Materials Project"}, "values": {"filled_shells": {"Cr 3d": {"electrons_per_atom": 5.1, "centre_eV": -2.51, "lower_mark_eV": -5.9, "upper_mark_eV": -0.7}, "Ge 4s": {"electrons_per_atom": 1.3, "centre_eV": -9.66, "lower_mark_eV": -11.2, "upper_mark_eV": -5.2}, "Ge 4p": {"electrons_per_atom": 3.0, "centre_eV": -3.97, "lower_mark_eV": -7.1, "upper_mark_eV": -1.7}, "C 2p": {"electrons_per_atom": 3.3, "centre_eV": -4.86, "lower_mark_eV": -6.4, "upper_mark_eV": -2.5}}, "states_at_the_fermi_level_per_eV_per_atom": 0.45, "mean_states_per_eV_per_atom_in_ranges_from_the_fermi_level": {"−1.5 to 0 eV": 0.69, "−0.3 to 0 eV": 0.46, "0 to 0.3 eV": 0.58, "0 to 1.5 eV": 0.73}, "shares_at_the_fermi_level_percent": {"Cr 3d": 85, "C 2p": 6, "Ge 4p": 5, "Ge 4s": 1, "the rest": 3}, "states_at_the_fermi_level_per_eV_per_atom_of_its_element": {"Cr 3d": 0.63, "Ge 4s": 0.021, "Ge 4p": 0.12, "C 2p": 0.13}}, "ground_state": {"method": "r²SCAN", "program": "our DFT code", "energy_above_hull_meV_per_atom": 0, "magnetic_order": "antiferromagnetic"}, "notes_on_the_results": {"notes": ["Within 1.5 eV of the Fermi level the density of states, per eV and atom and averaged over about 0.1 eV, is highest (1.01) at +0.50 eV. Within 1.5 eV of the Fermi level it is lowest (0.41) at −0.40 eV."]}, "run_times": {"this_property": ["Our DFT code, r²SCAN single point with density of states (20 atoms, 240 k-points, 1,449-point k-mesh for the density of states, spin-polarised): 2.2 min on 16 vCPUs (Intel Xeon)."]}}